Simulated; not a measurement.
{"formula": "Cu2PS3", "space_group": "Imm2", "property": "orbital make-up of the electronic states", "method": {"name": "r²SCAN, with Löwdin's projections of the states", "program": "our DFT code", "known_error": "In our tests on 61 crystals, our DFT code and VASP agreed within 0.05 eV on a centre and 1 point on a share nine times in ten, but another choice of orbitals often changes a share by 10 to 60% of itself, and typically moves a centre by 0.1 eV, or by 0.3 for an early metal's d and 0.7 for a metal's p."}, "notes": ["Our DFT code projects the states on free atoms' orbitals, made orthogonal by Löwdin's method, and our own script averages over energy, so counts and shares are approximate.", "A shell's centre is the mean energy of the middle 80% of its filled states, over all its element's atoms, and its marks are the means around their 10% and 90% points. Its count includes its share of the bonds, so a formally empty shell has one too.", "Energies are from the Fermi level, and states are counted down to −12 eV, or −17 for P 3p and S 3p. A shell may have gaps between its marks, so its centre is a mean and needn't be a level. Weight in a distant band can pull a mark far out, and the centre too.", "Densities of states are of both spins, and are converged to about 5%, except beside narrow peaks and in dips. Those at the Fermi level are averaged over about 0.1 eV, so beside a steep edge they take in its tail.", "The rest of the states lies in shells that aren't named, such as most elements' outer s, or in no orbital, as between the atoms. Most metals' empty p shells aren't projected on, so their neighbours' counts and shares take in part of that weight."], "structure": {"cell": {"a": 4.031, "b": 10.712, "c": 4.815}, "sites": [["Cu", "4d", 0, 0.3368, 0], ["P", "2a", 0, 0, 0.0064], ["S", "2b", 0, 0.5, 0.3102], ["S", "4d", 0, 0.158, 0.2637]], "relaxed_in": "r²SCAN", "starting_structure": "a calculated one from the Alexandria database"}, "values": {"filled_shells": {"Cu 3d": {"electrons_per_atom": 9.8, "centre_eV": -1.94, "lower_mark_eV": -3.9, "upper_mark_eV": -0.8}, "P 3p": {"electrons_per_atom": 2.9, "centre_eV": null, "lower_mark_eV": null, "upper_mark_eV": -1.5}, "S 3p": {"electrons_per_atom": 4.6, "centre_eV": -4.54, "lower_mark_eV": -7.7, "upper_mark_eV": -0.9}}, "states_at_the_fermi_level_per_eV_per_atom": 0.18, "mean_states_per_eV_per_atom_in_ranges_from_the_fermi_level": {"−1.5 to 0 eV": 1.01, "−0.3 to 0 eV": 0.52, "0 to 0.3 eV": 0.07, "0 to 1.5 eV": 0.054}, "shares_at_the_fermi_level_percent": {"S 3p": 41, "Cu 3d": 39, "P 3p": 10, "the rest": 11}, "states_at_the_fermi_level_per_eV_per_atom_of_its_element": {"Cu 3d": 0.21, "P 3p": 0.11, "S 3p": 0.15}}, "ground_state": {"method": "r²SCAN", "program": "our DFT code", "energy_above_hull_meV_per_atom": 73, "magnetic_order": "none"}, "notes_on_the_results": {"notes": ["Part of P 3p lies far down, among the s bands, which pull its lower mark down to −14.6 eV, and can pull its centre too, which comes out at −7.16 eV, so neither is given as a value.", "Within 1.5 eV of the Fermi level the density of states, per eV and atom and averaged over about 0.1 eV, is highest (1.90) at −1.40 eV. It stays above half of that from −1.63 to −1.07 eV, which reaches beyond those 1.5 eV. Within 1.5 eV of the Fermi level it is lowest (0.046) at +0.90 eV."]}, "run_times": {"this_property": ["Our DFT code, r²SCAN single point with density of states (6 atoms, 10×10×10 k-mesh, 17×17×17 k-mesh for the density of states): 24 s on 16 vCPUs (AMD EPYC)."]}}